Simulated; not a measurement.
{"title": "Infrared bands before and after a step. Later ligand exchange, on amorphous SiO₂ with 4.1 OH per nm²: first Si(nPr)Cl₃ binds at O–H and loses Cl as HCl; and in this step the grafted group loses Cl as HCl to another O–H", "sort": "later ligand exchange", "process": "Steps of this sort occur in an inhibitor's adsorption for area-selective deposition. These molecules and this surface are one of many combinations that were calculated for comparison, and need not be a working process.", "equation": "O–H* + O–Si(nPr)Cl₂* → (O)₂Si(nPr)Cl* + HCl", "notation": "A star marks what is bound to the surface. The atoms before a grafted atom count the surface's hydrogens that its ligands have taken, and it may be bonded to more. nPr is propyl.", "surface": "amorphous SiO₂ with 4.1 OH per nm², carrying the product of O–H* + Si(nPr)Cl₃ → O–Si(nPr)Cl₂* + HCl. Its Si atom is bonded to one O of the face's own", "molecules": ["Si(nPr)Cl₃, trichloro(propyl)silane", "HCl, hydrogen chloride"], "series": [{"series": "on amorphous SiO₂ with 4.1 OH per nm²: first Si(nPr)L₃ binds at O–H and loses L as HL; and in this step the grafted group loses L as HL to another O–H", "what_changes": "the ligand L", "here": "Cl"}, {"series": "on amorphous SiO₂ with 4.1 OH per nm²: first a precursor of Si binds at O–H and loses Cl as HCl; and in this step the grafted group loses Cl as HCl to another O–H", "what_changes": "the rest of the precursor", "here": "Si(nPr)Cl₃"}, {"series": "on amorphous SiO₂ with 4.1 OH per nm²: Si(nPr)Cl₃ loses one Cl after another, the first as it arrives from the gas", "what_changes": "the number of ligands already lost", "here": 1}], "method": {"structures": "The slab was cut from a glass that the learned potential PET-MAD-S 1.6 quenched from the melt, and that r²SCAN+rVV10 relaxed to zero stress. Its lower part is held, and the cut bonds there are capped with H or OH. That potential chose which silanols to condense, and annealed the top, and r²SCAN+rVV10 then chose among several forms. This is one patch of 1.5 nm² of one glass, whose sites differ from each other and from other patches'. It has strained small rings, and hollows about 5 Å deep. The first exchange was kept to silanols with another Si's within 3.2 Å, so that a second is in reach. A learned potential (or in a few steps a rule) proposed the step's product, and r²SCAN+rVV10 in our DFT code relaxed it and the surface before the step. Lower forms may exist. The periodic cell is 12.05 by 12.04 Å at 91°, with about 10 Å of vacuum along z. For this record each method relaxed all but the 34 held atoms again, in that same cell, by our quasi-Newton optimiser on VASP's forces, to 0.015 eV/Å unless a doubt says otherwise.", "dft": "Plane-wave PAW DFT in VASP 6.6.1, with a cutoff of 520 eV, the Γ point alone, Gaussian smearing of 0.01 eV, a dipole correction, and no spin unless a note says so. A value is r²SCAN+rVV10's unless it names another method.", "vibrations": "Each method's force constants are from central differences of its forces, at ±0.03 Å, or ±0.015 Å for an H on C, N, O, F or another H. Only the atoms whose positions are listed move: the added and the reacting groups, some other groups whose bond to H the step stretches, shortens or turns, and some of the atoms that hold them. The others are held in place, and atoms that a translation of the slab relates share their constants.", "bands": "A band gathers nearby modes with one assignment, and gives their summed intensity and their mean wavenumber, weighted by the intensities of r²SCAN+rVV10's modes. Another method's modes, and those with every moving H replaced by D, are matched by overlap, and left out where that is poor. Modes under 300 cm⁻¹ aren't given, nor the slab's own, nor most that are dark because like groups move out of phase. A band's coupling is the kinetic energy that the held neighbours would have as free masses, as a share of its own. It's stated from 4%, where the band is less sure, and the band is left out from 8%, or from 30% for a ligand's own motion. Some that are given still lie among the slab's own phonons, and would mix with them.", "assignments": "Our code makes the assignments, by each bond's share of the potential energy and the bends' kinetic energies. Shares are rough for bends, and for bonds in a ring or a bridge, so a name with a share under half is unsure too. “On” lists a group's bonded neighbours, and a dash says nothing of a bond's order. Symmetric and antisymmetric compare a bridge's bonds to like atoms, and otherwise the like bonds of the atom that is named first. A skeletal bend changes the directions of the named atom's bonds to heavy atoms. Its share is scaled down above 1100 cm⁻¹, where such motion is mostly recoil. A group is called hydrogen-bonded if its H points towards a C, N, O or F within 2.2 Å, and weakly so within 2.6 Å. Those limits are 2.3 and 2.9 Å for a heavier chalcogen or halogen, and 1.8 and 2.05 Å for a hydride. A force constant is the Cartesian one between the bond's two atoms, along the bond, and not a valence one.", "intensities": "An intensity is the usual double-harmonic one, per mole of cells, for only the named directions of the field. The normal one is from the slope of the whole cell's dipole, so it includes the slab's screening, and is that for a field in the vacuum. That slope is found from the forces in fields of ±0.1 V/Å in PBEsol, and otherwise from the displacements. The in-plane one sums both directions, from PBEsol's Born charges by perturbation theory, with no dipole correction. These are rough on so few k-points, and what their sum misses zero by is taken off the slab's own heavy atoms. ", "anharmonicity": "“With anharmonicity” is an estimate for stretches of H, which takes each bond as a Morse oscillator whose exponent is from DFT's forces at ±0.06 Å, with one exponent for all of a carbon's H. It's rough for hydrogen-bonded groups."}, "known_errors": ["Against 27 measured bands of groups on oxides and nitrides, mostly as powders or films, r²SCAN+rVV10's wavenumbers (with anharmonicity for stretches of H, and otherwise harmonic) are a median 1.5% off, or 27 cm⁻¹, with 11 too high. 25 are within 6%, and the worst is 9% off. Of 24 differences of 20 cm⁻¹ or more between like bands, 19 have the right sign, and their median error is 60%. 2 more measured bands couldn't be matched with a calculated one. 1 hadn't finished, and couldn't turn the verdict. That missed our marks, which were a median of 2.5%, nine in ten within 6%, four signs in five, and differences to 50%.", "Intensities weren't checked on surfaces. In 21 measured bands of 8 small gases, r²SCAN+rVV10's are a median 18% off, and lie between 0.7 and 1.6 times the measured ones, which are themselves unsure by 10 to 20%.", "The former's intensities of over 10 km/mol changed by a median of under 1% (at most 87%).", "The former's intensities of over 10 km/mol changed by a median 3% (at most 25%).", "Wavenumbers are unscaled, and are for this one structure at rest, with its periodic images moving in phase. Overtones, Fermi resonances, line widths, temperature, other conformers and sites, and coupling to groups that are held are all left out."], "before_the_step": {"moving_atoms": "Si₅C₃H₁₀O₄Cl₂", "modes_given": "35 of 72", "bands": [{"assignment": "O–H stretch of hydrogen-bonded OH on Si", "at": "O96", "mixed_with": "O–H stretch of weakly hydrogen-bonded OH on Si (16%)", "modes": 1, "harmonic_per_cm": {"r²SCAN+rVV10": 3732, "rev-vdW-DF2": 3579, "PBEsol": 3550}, "with_anharmonicity_per_cm": 3535, "harmonic_with_D_per_cm": 2717, "bond_Å": {"r²SCAN+rVV10": 0.966, "rev-vdW-DF2": 0.978, "PBEsol": 0.981}, "force_constant_eV_per_Å2": 47.4, "hydrogen_bond": "2.16 Å from H to O"}, {"assignment": "O–H stretch of weakly hydrogen-bonded OH on Si", "at": "O92", "mixed_with": "O–H stretch of hydrogen-bonded OH on Si (16%)", "modes": 1, "harmonic_per_cm": {"r²SCAN+rVV10": 3720, "rev-vdW-DF2": 3571, "PBEsol": 3540}, "with_anharmonicity_per_cm": 3517, "harmonic_with_D_per_cm": 2709, "bond_Å": {"r²SCAN+rVV10": 0.965, "rev-vdW-DF2": 0.976, "PBEsol": 0.98}, "force_constant_eV_per_Å2": 47.3, "hydrogen_bond": "2.32 Å from H to Cl"}, {"assignment": "O–H stretch of hydrogen-bonded OH on Si", "at": "O98", "modes": 1, "harmonic_per_cm": {"r²SCAN+rVV10": 3480, "rev-vdW-DF2": 3332, "PBEsol": 3208}, "with_anharmonicity_per_cm": 3238, "harmonic_with_D_per_cm": 2536, "normal_intensity_km_per_mol": {"r²SCAN+rVV10": 0.1, "rev-vdW-DF2": 0.2, "PBEsol": 0.2}, "bond_Å": {"r²SCAN+rVV10": 0.977, "rev-vdW-DF2": 0.989, "PBEsol": 0.998}, "force_constant_eV_per_Å2": 41.7, "hydrogen_bond": "1.69 Å from H to O"}, {"assignment": "antisymmetric C–H stretch of CH₃ on C", "at": "C102", "modes": 2, "harmonic_per_cm": {"r²SCAN+rVV10": 3098, "rev-vdW-DF2": 3012, "PBEsol": 3030}, "with_anharmonicity_per_cm": 2972, "harmonic_with_D_per_cm": 2294, "normal_intensity_km_per_mol": {"r²SCAN+rVV10": 9.7, "rev-vdW-DF2": 8.0, "PBEsol": 7.6}, "in_plane_intensity_km_per_mol": {"PBEsol": 26}, "bond_Å": {"r²SCAN+rVV10": 1.093, "rev-vdW-DF2": 1.102, "PBEsol": 1.103}, "force_constant_eV_per_Å2": 29.8}, {"assignment": "antisymmetric C–H stretch of CH₂ on two C", "at": "C103", "share_percent": 59, "mixed_with": "antisymmetric C–H stretch of CH₂ on C and Si (33%)", "modes": 1, "harmonic_per_cm": {"r²SCAN+rVV10": 3062, "rev-vdW-DF2": 2977, "PBEsol": 2992}, "with_anharmonicity_per_cm": 2932, "harmonic_with_D_per_cm": 2267, "normal_intensity_km_per_mol": {"r²SCAN+rVV10": 4.9, "rev-vdW-DF2": 3.6, "PBEsol": 2.1}, "in_plane_intensity_km_per_mol": {"PBEsol": 0.7}, "bond_Å": {"r²SCAN+rVV10": 1.095, "rev-vdW-DF2": 1.104, "PBEsol": 1.106}, "force_constant_eV_per_Å2": 29.2}, {"assignment": "antisymmetric C–H stretch of CH₂ on C and Si", "at": "C104", "share_percent": 65, "mixed_with": "C–H stretch of CH₂ on two C (33%)", "modes": 1, "harmonic_per_cm": {"r²SCAN+rVV10": 3043, "rev-vdW-DF2": 2956, "PBEsol": 2971}, "with_anharmonicity_per_cm": 2913, "harmonic_with_D_per_cm": 2251, "normal_intensity_km_per_mol": {"r²SCAN+rVV10": 0.0, "rev-vdW-DF2": 0.0, "PBEsol": 0.8}, "in_plane_intensity_km_per_mol": {"PBEsol": 2.8}, "bond_Å": {"r²SCAN+rVV10": 1.098, "rev-vdW-DF2": 1.107, "PBEsol": 1.108}, "force_constant_eV_per_Å2": 29.1}, {"assignment": "symmetric C–H stretch of CH₃ on C", "at": "C102", "share_percent": 74, "mixed_with": "symmetric C–H stretch of CH₂ on two C (24%)", "modes": 1, "harmonic_per_cm": {"r²SCAN+rVV10": 3020, "rev-vdW-DF2": 2944, "PBEsol": 2949}, "with_anharmonicity_per_cm": 2893, "harmonic_with_D_per_cm": 2169, "normal_intensity_km_per_mol": {"r²SCAN+rVV10": 1.0, "rev-vdW-DF2": 0.9, "PBEsol": 0.7}, "in_plane_intensity_km_per_mol": {"PBEsol": 32}, "bond_Å": {"r²SCAN+rVV10": 1.093, "rev-vdW-DF2": 1.102, "PBEsol": 1.103}, "force_constant_eV_per_Å2": 29.8}, {"assignment": "symmetric C–H stretch of CH₂ on two C", "at": "C103", "share_percent": 67, "mixed_with": "symmetric C–H stretch of CH₃ on C (27%)", "modes": 1, "harmonic_per_cm": {"r²SCAN+rVV10": 3015, "rev-vdW-DF2": 2938, "PBEsol": 2942}, "with_anharmonicity_per_cm": 2886, "harmonic_with_D_per_cm": 2196, "normal_intensity_km_per_mol": {"r²SCAN+rVV10": 0.5, "rev-vdW-DF2": 0.6, "PBEsol": 0.7}, "in_plane_intensity_km_per_mol": {"PBEsol": 7.3}, "bond_Å": {"r²SCAN+rVV10": 1.096, "rev-vdW-DF2": 1.104, "PBEsol": 1.107}, "force_constant_eV_per_Å2": 28.8}, {"assignment": "symmetric C–H stretch of CH₂ on C and Si", "at": "C104", "modes": 1, "harmonic_per_cm": {"r²SCAN+rVV10": 2995, "rev-vdW-DF2": 2915, "PBEsol": 2930}, "with_anharmonicity_per_cm": 2866, "harmonic_with_D_per_cm": 2179, "normal_intensity_km_per_mol": {"r²SCAN+rVV10": 0.0, "rev-vdW-DF2": 0.0, "PBEsol": 0.0}, "in_plane_intensity_km_per_mol": {"PBEsol": 4.8}, "bond_Å": {"r²SCAN+rVV10": 1.099, "rev-vdW-DF2": 1.108, "PBEsol": 1.109}, "force_constant_eV_per_Å2": 28.8}, {"assignment": "antisymmetric deformation of CH₃ on C", "at": "C102", "share_percent": 73, "mixed_with": "scissor of CH₂ on two C (23%)", "modes": 2, "harmonic_per_cm": {"r²SCAN+rVV10": 1487, "rev-vdW-DF2": 1444, "PBEsol": 1423}, "range_per_cm": [1481, 1490], "harmonic_with_D_per_cm": 1089, "normal_intensity_km_per_mol": {"r²SCAN+rVV10": 2.2, "rev-vdW-DF2": 1.8, "PBEsol": 2.5}, "in_plane_intensity_km_per_mol": {"PBEsol": 13}}, {"assignment": "scissor of CH₂ on two C", "at": "C103", "share_percent": 54, "mixed_with": "antisymmetric deformation of CH₃ on C (43%)", "modes": 1, "harmonic_per_cm": {"r²SCAN+rVV10": 1475, "rev-vdW-DF2": 1431, "PBEsol": 1411}, "normal_intensity_km_per_mol": {"r²SCAN+rVV10": 0.0, "rev-vdW-DF2": 0.0, "PBEsol": 0.0}, "in_plane_intensity_km_per_mol": {"PBEsol": 1.4}}, {"assignment": "scissor of CH₂ on C and Si", "at": "C104", "modes": 1, "harmonic_per_cm": {"r²SCAN+rVV10": 1417, "rev-vdW-DF2": 1379, "PBEsol": 1358}, "harmonic_with_D_per_cm": 1048, "normal_intensity_km_per_mol": {"r²SCAN+rVV10": 0.1, "rev-vdW-DF2": 0.1, "PBEsol": 0.1}, "in_plane_intensity_km_per_mol": {"PBEsol": 8.2}}, {"assignment": "umbrella of CH₃ on C", "at": "C102", "modes": 1, "harmonic_per_cm": {"r²SCAN+rVV10": 1397, "rev-vdW-DF2": 1361, "PBEsol": 1339}, "normal_intensity_km_per_mol": {"r²SCAN+rVV10": 0.0, "rev-vdW-DF2": 0.0, "PBEsol": 0.1}, "in_plane_intensity_km_per_mol": {"PBEsol": 11}}, {"assignment": "wag of CH₂ on two C", "at": "C103", "share_percent": 69, "modes": 1, "harmonic_per_cm": {"r²SCAN+rVV10": 1355, "rev-vdW-DF2": 1319, "PBEsol": 1303}, "normal_intensity_km_per_mol": {"r²SCAN+rVV10": 0.2, "rev-vdW-DF2": 0.2, "PBEsol": 0.1}, "in_plane_intensity_km_per_mol": {"PBEsol": 8.6}}, {"assignment": "twist of CH₂ on two C", "at": "C103", "share_percent": 70, "mixed_with": "twist of CH₂ on C and Si (16%)", "modes": 1, "harmonic_per_cm": {"r²SCAN+rVV10": 1329, "rev-vdW-DF2": 1285, "PBEsol": 1271}, "harmonic_with_D_per_cm": 973}, {"assignment": "rock of CH₃ on C", "at": "C102", "share_percent": 32, "mixed_with": "twist of CH₂ on C and Si (28%); wag of CH₂ on C and Si (16%)", "modes": 1, "harmonic_per_cm": {"r²SCAN+rVV10": 1229, "rev-vdW-DF2": 1194, "PBEsol": 1176}, "harmonic_with_D_per_cm": 999, "normal_intensity_km_per_mol": {"r²SCAN+rVV10": 0.0, "rev-vdW-DF2": 0.0, "PBEsol": 0.0}, "in_plane_intensity_km_per_mol": {"PBEsol": 3.7}}, {"assignment": "wag of CH₂ on C and Si", "at": "C104", "share_percent": 61, "mixed_with": "rock of CH₃ on C (19%)", "modes": 1, "harmonic_per_cm": {"r²SCAN+rVV10": 1224, "rev-vdW-DF2": 1189, "PBEsol": 1172}, "harmonic_with_D_per_cm": 1010, "normal_intensity_km_per_mol": {"r²SCAN+rVV10": 1.0, "rev-vdW-DF2": 0.8, "PBEsol": 1.3}, "in_plane_intensity_km_per_mol": {"PBEsol": 16}}, {"assignment": "antisymmetric Si–O stretch of O on two Si", "at": "O100", "modes": 1, "harmonic_per_cm": {"r²SCAN+rVV10": 1113, "rev-vdW-DF2": 1068, "PBEsol": 1084}, "harmonic_with_D_per_cm": 1111, "bond_Å": {"r²SCAN+rVV10": 1.625, "rev-vdW-DF2": 1.644, "PBEsol": 1.642}, "force_constant_eV_per_Å2": 24.8}, {"assignment": "rock of CH₃ on C", "at": "C102", "share_percent": 39, "mixed_with": "C–C stretch of CH₂ on C and Si (30%); wag of CH₂ on C and Si (20%)", "modes": 1, "harmonic_per_cm": {"r²SCAN+rVV10": 1074, "rev-vdW-DF2": 1049, "PBEsol": 1055}, "normal_intensity_km_per_mol": {"r²SCAN+rVV10": 0.6, "rev-vdW-DF2": 0.0, "PBEsol": 17}}, {"assignment": "C–C stretch of CH₃ on C", "at": "C102", "share_percent": 67, "mixed_with": "C–C stretch of CH₂ on C and Si (20%)", "modes": 1, "harmonic_per_cm": {"r²SCAN+rVV10": 1045, "rev-vdW-DF2": 1022, "PBEsol": 1034}, "normal_intensity_km_per_mol": {"r²SCAN+rVV10": 0.3, "rev-vdW-DF2": 0.5, "PBEsol": 1.2}, "bond_Å": {"r²SCAN+rVV10": 1.523, "rev-vdW-DF2": 1.528, "PBEsol": 1.521}, "force_constant_eV_per_Å2": 18.3}, {"assignment": "bend of OH on Si", "at": "O96 O98", "share_percent": 39, "mixed_with": "Si–O stretch of OH on Si (30%); motion of the slab's own bonds (16%)", "modes": 2, "harmonic_per_cm": {"r²SCAN+rVV10": 1041, "rev-vdW-DF2": 1026, "PBEsol": 1039}, "range_per_cm": [1027, 1052], "by_field_per_cm": {"normal": 1029, "in_plane": 1044}}, {"assignment": "twist of CH₂ on C and Si", "at": "C104", "share_percent": 41, "mixed_with": "rock of CH₃ on C (25%)", "modes": 1, "harmonic_per_cm": {"r²SCAN+rVV10": 1013, "rev-vdW-DF2": 987, "PBEsol": 971}, "normal_intensity_km_per_mol": {"r²SCAN+rVV10": 0.5, "rev-vdW-DF2": 11, "PBEsol": 13}, "in_plane_intensity_km_per_mol": {"PBEsol": 0.9}}, {"assignment": "Si–O stretch of OH on Si", "at": "O92", "share_percent": 68, "mixed_with": "motion of the slab's own bonds (20%)", "modes": 1, "harmonic_per_cm": {"r²SCAN+rVV10": 984, "rev-vdW-DF2": 964, "PBEsol": 964}, "harmonic_with_D_per_cm": 961, "bond_Å": {"r²SCAN+rVV10": 1.612, "rev-vdW-DF2": 1.624, "PBEsol": 1.62}, "force_constant_eV_per_Å2": 29.3}, {"assignment": "bend of OH on Si", "at": "O98", "share_percent": 47, "mixed_with": "Si–O stretch of OH on Si (36%); motion of the slab's own bonds (15%)", "modes": 1, "harmonic_per_cm": {"r²SCAN+rVV10": 973, "rev-vdW-DF2": 954, "PBEsol": 979}}, {"assignment": "Si–O stretch of OH on Si", "at": "O96", "modes": 1, "harmonic_per_cm": {"r²SCAN+rVV10": 936, "rev-vdW-DF2": 903, "PBEsol": 907}, "harmonic_with_D_per_cm": 928, "bond_Å": {"r²SCAN+rVV10": 1.629, "rev-vdW-DF2": 1.643, "PBEsol": 1.642}, "force_constant_eV_per_Å2": 25.8}, {"assignment": "C–C stretch of CH₂ on C and Si", "at": "C104", "share_percent": 37, "mixed_with": "C–C stretch of CH₃ on C (21%); rock of CH₃ on C (19%)", "modes": 1, "harmonic_per_cm": {"r²SCAN+rVV10": 908, "rev-vdW-DF2": 888, "PBEsol": 891}, "normal_intensity_km_per_mol": {"r²SCAN+rVV10": 0.3, "rev-vdW-DF2": 0.1, "PBEsol": 0.0}, "bond_Å": {"r²SCAN+rVV10": 1.536, "rev-vdW-DF2": 1.54, "PBEsol": 1.531}, "force_constant_eV_per_Å2": 16.1}, {"assignment": "bend of OH on Si", "at": "O92", "share_percent": 71, "modes": 1, "harmonic_per_cm": {"r²SCAN+rVV10": 886, "rev-vdW-DF2": 871, "PBEsol": 873}}, {"assignment": "rock of CH₂ on C and Si", "at": "C104", "share_percent": 32, "mixed_with": "rock of CH₃ on C (25%); rock of CH₂ on two C (17%)", "modes": 1, "harmonic_per_cm": {"r²SCAN+rVV10": 811, "rev-vdW-DF2": 789, "PBEsol": 776}, "harmonic_with_D_per_cm": 604}, {"assignment": "Si–C stretch of CH₂ on C and Si", "at": "C104", "share_percent": 50, "mixed_with": "skeletal bend at Si on C, two Cl and O (17%)", "modes": 1, "harmonic_per_cm": {"r²SCAN+rVV10": 776, "rev-vdW-DF2": 754, "PBEsol": 757}, "bond_Å": {"r²SCAN+rVV10": 1.841, "rev-vdW-DF2": 1.854, "PBEsol": 1.844}, "force_constant_eV_per_Å2": 15.6}, {"assignment": "symmetric Si–O stretch of O on two Si", "at": "O100", "share_percent": 27, "mixed_with": "motion of the slab's own bonds (16%); rock of CH₂ on C and Si (15%)", "coupling_percent": 6, "modes": 1, "harmonic_per_cm": {"r²SCAN+rVV10": 725, "rev-vdW-DF2": 701, "PBEsol": 697}, "bond_Å": {"r²SCAN+rVV10": 1.625, "rev-vdW-DF2": 1.644, "PBEsol": 1.642}, "force_constant_eV_per_Å2": 24.9}, {"assignment": "antisymmetric Si–Cl stretch of Cl on Si", "at": "Cl112 Cl113", "share_percent": 78, "modes": 1, "harmonic_per_cm": {"r²SCAN+rVV10": 578, "rev-vdW-DF2": 560, "PBEsol": 568}, "harmonic_with_D_per_cm": 572, "bond_Å": {"r²SCAN+rVV10": 2.051, "rev-vdW-DF2": 2.065, "PBEsol": 2.056}, "force_constant_eV_per_Å2": 14.1}, {"assignment": "symmetric Si–Cl stretch of Cl on Si", "at": "Cl112 Cl113", "share_percent": 61, "mixed_with": "skeletal bend at Si on C, two Cl and O (23%)", "coupling_percent": 5, "modes": 1, "harmonic_per_cm": {"r²SCAN+rVV10": 507, "rev-vdW-DF2": 489, "PBEsol": 497}, "harmonic_with_D_per_cm": 486, "bond_Å": {"r²SCAN+rVV10": 2.047, "rev-vdW-DF2": 2.061, "PBEsol": 2.052}, "force_constant_eV_per_Å2": 14.4}], "strongest_left_out_for_their_coupling": ["torsion of OH on Si", "skeletal bend at Si on C, two Cl and O", "rock of CH₂ on C and Si"]}, "after_the_step": {"moving_atoms": "Si₅C₃H₉O₄Cl", "modes_given": "33 of 66", "bands": [{"assignment": "O–H stretch of weakly hydrogen-bonded OH on Si", "at": "O92", "modes": 1, "harmonic_per_cm": {"r²SCAN+rVV10": 3782, "rev-vdW-DF2": 3640, "PBEsol": 3606}, "with_anharmonicity_per_cm": 3587, "harmonic_with_D_per_cm": 2754, "bond_Å": {"r²SCAN+rVV10": 0.962, "rev-vdW-DF2": 0.974, "PBEsol": 0.977}, "force_constant_eV_per_Å2": 48.7, "hydrogen_bond": "2.41 Å from H to Cl"}, {"assignment": "O–H stretch of hydrogen-bonded OH on Si", "at": "O98", "modes": 1, "harmonic_per_cm": {"r²SCAN+rVV10": 3656, "rev-vdW-DF2": 3497, "PBEsol": 3434}, "with_anharmonicity_per_cm": 3440, "harmonic_with_D_per_cm": 2663, "bond_Å": {"r²SCAN+rVV10": 0.968, "rev-vdW-DF2": 0.981, "PBEsol": 0.985}, "force_constant_eV_per_Å2": 45.9, "hydrogen_bond": "1.85 Å from H to O"}, {"assignment": "antisymmetric C–H stretch of CH₃ on C", "at": "C102", "modes": 2, "harmonic_per_cm": {"r²SCAN+rVV10": 3097, "rev-vdW-DF2": 3010, "PBEsol": 3029}, "range_per_cm": [3093, 3102], "with_anharmonicity_per_cm": 2969, "harmonic_with_D_per_cm": 2294, "normal_intensity_km_per_mol": {"r²SCAN+rVV10": 4.0, "rev-vdW-DF2": 3.7, "PBEsol": 2.2}, "in_plane_intensity_km_per_mol": {"PBEsol": 45}, "bond_Å": {"r²SCAN+rVV10": 1.093, "rev-vdW-DF2": 1.102, "PBEsol": 1.103}, "force_constant_eV_per_Å2": 29.8}, {"assignment": "antisymmetric C–H stretch of CH₂ on two C", "at": "C103", "share_percent": 59, "mixed_with": "antisymmetric C–H stretch of CH₂ on C and Si (22%); antisymmetric C–H stretch of CH₃ on C (19%)", "modes": 1, "harmonic_per_cm": {"r²SCAN+rVV10": 3064, "rev-vdW-DF2": 2980, "PBEsol": 2995}, "with_anharmonicity_per_cm": 2935, "harmonic_with_D_per_cm": 2270, "normal_intensity_km_per_mol": {"r²SCAN+rVV10": 0.0, "rev-vdW-DF2": 0.0, "PBEsol": 0.1}, "in_plane_intensity_km_per_mol": {"PBEsol": 0.6}, "bond_Å": {"r²SCAN+rVV10": 1.095, "rev-vdW-DF2": 1.104, "PBEsol": 1.106}, "force_constant_eV_per_Å2": 29.3}, {"assignment": "antisymmetric C–H stretch of CH₂ on C and Si", "at": "C104", "share_percent": 77, "mixed_with": "antisymmetric C–H stretch of CH₂ on two C (22%)", "modes": 1, "harmonic_per_cm": {"r²SCAN+rVV10": 3040, "rev-vdW-DF2": 2955, "PBEsol": 2974}, "with_anharmonicity_per_cm": 2910, "harmonic_with_D_per_cm": 2250, "normal_intensity_km_per_mol": {"r²SCAN+rVV10": 0.0, "rev-vdW-DF2": 0.2, "PBEsol": 0.0}, "in_plane_intensity_km_per_mol": {"PBEsol": 1.6}, "bond_Å": {"r²SCAN+rVV10": 1.098, "rev-vdW-DF2": 1.107, "PBEsol": 1.108}, "force_constant_eV_per_Å2": 28.9}, {"assignment": "symmetric C–H stretch of CH₂ on two C", "at": "C103", "share_percent": 74, "mixed_with": "symmetric C–H stretch of CH₃ on C (18%)", "modes": 1, "harmonic_per_cm": {"r²SCAN+rVV10": 3022, "rev-vdW-DF2": 2944, "PBEsol": 2953}, "with_anharmonicity_per_cm": 2894, "harmonic_with_D_per_cm": 2197, "normal_intensity_km_per_mol": {"r²SCAN+rVV10": 20, "rev-vdW-DF2": 16, "PBEsol": 15}, "in_plane_intensity_km_per_mol": {"PBEsol": 1.5}, "bond_Å": {"r²SCAN+rVV10": 1.095, "rev-vdW-DF2": 1.104, "PBEsol": 1.106}, "force_constant_eV_per_Å2": 29.1}, {"assignment": "symmetric C–H stretch of CH₃ on C", "at": "C102", "modes": 1, "harmonic_per_cm": {"r²SCAN+rVV10": 3015, "rev-vdW-DF2": 2936, "PBEsol": 2946}, "with_anharmonicity_per_cm": 2887, "harmonic_with_D_per_cm": 2167, "normal_intensity_km_per_mol": {"r²SCAN+rVV10": 8.4, "rev-vdW-DF2": 8.9, "PBEsol": 6.0}, "in_plane_intensity_km_per_mol": {"PBEsol": 13}, "bond_Å": {"r²SCAN+rVV10": 1.093, "rev-vdW-DF2": 1.102, "PBEsol": 1.104}, "force_constant_eV_per_Å2": 29.7}, {"assignment": "symmetric C–H stretch of CH₂ on C and Si", "at": "C104", "modes": 1, "harmonic_per_cm": {"r²SCAN+rVV10": 3000, "rev-vdW-DF2": 2917, "PBEsol": 2933}, "with_anharmonicity_per_cm": 2870, "harmonic_with_D_per_cm": 2181, "normal_intensity_km_per_mol": {"r²SCAN+rVV10": 0.4, "rev-vdW-DF2": 0.4, "PBEsol": 0.0}, "in_plane_intensity_km_per_mol": {"PBEsol": 3.2}, "bond_Å": {"r²SCAN+rVV10": 1.098, "rev-vdW-DF2": 1.107, "PBEsol": 1.108}, "force_constant_eV_per_Å2": 28.9}, {"assignment": "antisymmetric deformation of CH₃ on C", "at": "C102", "share_percent": 79, "mixed_with": "scissor of CH₂ on two C (17%)", "modes": 2, "harmonic_per_cm": {"r²SCAN+rVV10": 1492, "rev-vdW-DF2": 1446, "PBEsol": 1424}, "harmonic_with_D_per_cm": 1081, "normal_intensity_km_per_mol": {"r²SCAN+rVV10": 3.0, "rev-vdW-DF2": 2.9, "PBEsol": 3.9}, "in_plane_intensity_km_per_mol": {"PBEsol": 11}}, {"assignment": "scissor of CH₂ on two C", "at": "C103", "share_percent": 64, "mixed_with": "antisymmetric deformation of CH₃ on C (32%)", "modes": 1, "harmonic_per_cm": {"r²SCAN+rVV10": 1479, "rev-vdW-DF2": 1436, "PBEsol": 1415}, "normal_intensity_km_per_mol": {"r²SCAN+rVV10": 0.5, "rev-vdW-DF2": 0.4, "PBEsol": 0.6}, "in_plane_intensity_km_per_mol": {"PBEsol": 0.6}}, {"assignment": "scissor of CH₂ on C and Si", "at": "C104", "modes": 1, "harmonic_per_cm": {"r²SCAN+rVV10": 1424, "rev-vdW-DF2": 1384, "PBEsol": 1362}, "harmonic_with_D_per_cm": 1049, "normal_intensity_km_per_mol": {"r²SCAN+rVV10": 4.4, "rev-vdW-DF2": 3.9, "PBEsol": 4.1}, "in_plane_intensity_km_per_mol": {"PBEsol": 0.5}}, {"assignment": "umbrella of CH₃ on C", "at": "C102", "modes": 1, "harmonic_per_cm": {"r²SCAN+rVV10": 1395, "rev-vdW-DF2": 1362, "PBEsol": 1339}, "normal_intensity_km_per_mol": {"r²SCAN+rVV10": 1.4, "rev-vdW-DF2": 1.2, "PBEsol": 2.8}, "in_plane_intensity_km_per_mol": {"PBEsol": 0.1}}, {"assignment": "wag of CH₂ on two C", "at": "C103", "share_percent": 69, "modes": 1, "harmonic_per_cm": {"r²SCAN+rVV10": 1367, "rev-vdW-DF2": 1330, "PBEsol": 1312}, "normal_intensity_km_per_mol": {"r²SCAN+rVV10": 1.4, "rev-vdW-DF2": 1.2, "PBEsol": 1.0}, "in_plane_intensity_km_per_mol": {"PBEsol": 9.4}}, {"assignment": "twist of CH₂ on two C", "at": "C103", "share_percent": 72, "modes": 1, "harmonic_per_cm": {"r²SCAN+rVV10": 1344, "rev-vdW-DF2": 1299, "PBEsol": 1283}, "harmonic_with_D_per_cm": 982, "normal_intensity_km_per_mol": {"r²SCAN+rVV10": 0.0, "rev-vdW-DF2": 0.0, "PBEsol": 0.1}, "in_plane_intensity_km_per_mol": {"PBEsol": 0.5}}, {"assignment": "twist of CH₂ on C and Si", "at": "C104", "share_percent": 39, "mixed_with": "rock of CH₃ on C (33%)", "modes": 1, "harmonic_per_cm": {"r²SCAN+rVV10": 1239, "rev-vdW-DF2": 1202, "PBEsol": 1183}, "harmonic_with_D_per_cm": 1006, "normal_intensity_km_per_mol": {"r²SCAN+rVV10": 0.0, "rev-vdW-DF2": 0.5, "PBEsol": 0.0}, "in_plane_intensity_km_per_mol": {"PBEsol": 0.3}}, {"assignment": "wag of CH₂ on C and Si", "at": "C104", "share_percent": 72, "modes": 1, "harmonic_per_cm": {"r²SCAN+rVV10": 1231, "rev-vdW-DF2": 1199, "PBEsol": 1178}, "normal_intensity_km_per_mol": {"r²SCAN+rVV10": 9.6, "rev-vdW-DF2": 5.9, "PBEsol": 11}, "in_plane_intensity_km_per_mol": {"PBEsol": 4.8}}, {"assignment": "rock of CH₃ on C", "at": "C102", "share_percent": 37, "mixed_with": "C–C stretch of CH₂ on C and Si (32%); wag of CH₂ on C and Si (20%)", "modes": 1, "harmonic_per_cm": {"r²SCAN+rVV10": 1078, "rev-vdW-DF2": 1054, "PBEsol": 1059}, "normal_intensity_km_per_mol": {"r²SCAN+rVV10": 0.1, "rev-vdW-DF2": 0.0, "PBEsol": 0.3}}, {"assignment": "antisymmetric Si–O stretch of O on two Si", "at": "O100", "modes": 1, "harmonic_per_cm": {"r²SCAN+rVV10": 1053, "rev-vdW-DF2": 1013, "PBEsol": 1024}, "harmonic_with_D_per_cm": 1060, "bond_Å": {"r²SCAN+rVV10": 1.63, "rev-vdW-DF2": 1.643, "PBEsol": 1.64}, "force_constant_eV_per_Å2": 24.9}, {"assignment": "C–C stretch of CH₃ on C", "at": "C102", "share_percent": 64, "mixed_with": "C–C stretch of CH₂ on C and Si (21%)", "modes": 1, "harmonic_per_cm": {"r²SCAN+rVV10": 1048, "rev-vdW-DF2": 1024, "PBEsol": 1034}, "bond_Å": {"r²SCAN+rVV10": 1.523, "rev-vdW-DF2": 1.529, "PBEsol": 1.522}, "force_constant_eV_per_Å2": 18.4}, {"assignment": "Si–O stretch of OH on Si", "at": "O98", "share_percent": 55, "mixed_with": "motion of the slab's own bonds (21%); bend of OH on Si (19%)", "modes": 1, "harmonic_per_cm": {"r²SCAN+rVV10": 1033, "rev-vdW-DF2": 1010, "PBEsol": 1022}, "normal_intensity_km_per_mol": {"r²SCAN+rVV10": 0.1, "rev-vdW-DF2": 110, "PBEsol": 140}, "bond_Å": {"r²SCAN+rVV10": 1.6, "rev-vdW-DF2": 1.612, "PBEsol": 1.608}, "force_constant_eV_per_Å2": 31.3}, {"assignment": "twist of CH₂ on C and Si", "at": "C104", "share_percent": 46, "mixed_with": "rock of CH₃ on C (30%)", "modes": 1, "harmonic_per_cm": {"r²SCAN+rVV10": 1024, "rev-vdW-DF2": 995, "PBEsol": 980}, "harmonic_with_D_per_cm": 731, "normal_intensity_km_per_mol": {"r²SCAN+rVV10": 0.4, "rev-vdW-DF2": 0.7, "PBEsol": 1.1}}, {"assignment": "Si–O stretch of OH on Si", "at": "O92", "share_percent": 63, "mixed_with": "antisymmetric Si–O stretch of O on two Si (19%)", "modes": 1, "harmonic_per_cm": {"r²SCAN+rVV10": 981, "rev-vdW-DF2": 950, "PBEsol": 964}, "harmonic_with_D_per_cm": 962, "bond_Å": {"r²SCAN+rVV10": 1.612, "rev-vdW-DF2": 1.625, "PBEsol": 1.62}, "force_constant_eV_per_Å2": 29.4}, {"assignment": "antisymmetric Si–O stretch of O on two Si", "at": "O96", "share_percent": 42, "mixed_with": "Si–O stretch of OH on Si (27%); bend of OH on Si (15%)", "modes": 2, "harmonic_per_cm": {"r²SCAN+rVV10": 951, "rev-vdW-DF2": 921, "PBEsol": 929}, "range_per_cm": [944, 963], "by_field_per_cm": {"normal": 961, "in_plane": 950}, "bond_Å": {"r²SCAN+rVV10": 1.65, "rev-vdW-DF2": 1.666, "PBEsol": 1.665}, "force_constant_eV_per_Å2": 21.4}, {"assignment": "C–C stretch of CH₂ on C and Si", "at": "C104", "share_percent": 31, "mixed_with": "C–C stretch of CH₃ on C (22%); rock of CH₃ on C (21%)", "modes": 1, "harmonic_per_cm": {"r²SCAN+rVV10": 914, "rev-vdW-DF2": 893, "PBEsol": 895}, "harmonic_with_D_per_cm": 721, "normal_intensity_km_per_mol": {"r²SCAN+rVV10": 1.0, "rev-vdW-DF2": 0.7, "PBEsol": 0.4}, "bond_Å": {"r²SCAN+rVV10": 1.535, "rev-vdW-DF2": 1.539, "PBEsol": 1.531}, "force_constant_eV_per_Å2": 16.4}, {"assignment": "bend of OH on Si", "at": "O92", "share_percent": 79, "modes": 1, "harmonic_per_cm": {"r²SCAN+rVV10": 883, "rev-vdW-DF2": 869, "PBEsol": 878}}, {"assignment": "symmetric Si–O stretch of O on two Si", "at": "O96 O100", "share_percent": 37, "mixed_with": "skeletal bend at Si on C, Cl and two O (19%)", "coupling_percent": 4, "modes": 3, "harmonic_per_cm": {"r²SCAN+rVV10": 804, "rev-vdW-DF2": 777, "PBEsol": 776}, "range_per_cm": [785, 842], "by_field_per_cm": {"normal": 797, "in_plane": 804}, "bond_Å": {"r²SCAN+rVV10": 1.639, "rev-vdW-DF2": 1.654, "PBEsol": 1.651}, "force_constant_eV_per_Å2": 23.4}, {"assignment": "symmetric Si–O stretch of O on two Si", "at": "O96 O100", "share_percent": 34, "mixed_with": "Si–C stretch of CH₂ on C and Si (32%)", "coupling_percent": 5, "modes": 1, "harmonic_per_cm": {"r²SCAN+rVV10": 702, "rev-vdW-DF2": 676, "PBEsol": 678}, "harmonic_with_D_per_cm": 645, "bond_Å": {"r²SCAN+rVV10": 1.645, "rev-vdW-DF2": 1.661, "PBEsol": 1.658}, "force_constant_eV_per_Å2": 22.7}, {"assignment": "rock of CH₂ on C and Si", "at": "C104", "share_percent": 52, "mixed_with": "rock of CH₂ on two C (16%)", "coupling_percent": 6, "modes": 1, "harmonic_per_cm": {"r²SCAN+rVV10": 677, "rev-vdW-DF2": 658, "PBEsol": 649}, "harmonic_with_D_per_cm": 522}], "strongest_left_out_for_their_coupling": ["torsion of OH on Si", "skeletal bend at Si on C, Cl and two O", "skeletal bend at CH₂ on two C"]}, "difference_spectrum": {"about": "r²SCAN+rVV10's harmonic spectrum of the moving groups alone, after the step less before, for a field along the normal, with Gaussian lines 20 cm⁻¹ wide at half height. These are its largest peaks above 1150 cm⁻¹ that come from the bands given, each as the km/mol of one line of the same height. A band that only shifts makes a loss beside a gain, though one of the two can be too low or too weak to be listed. Gases aren't included. Nor are any groups that were held, whose intensities can change by as much or more, as an adsorbate screens or turns them.", "peaks": [{"per_cm": 3782, "mostly": "O–H stretch of weakly hydrogen-bonded OH on Si"}, {"per_cm": 3729, "mostly": "O–H stretch of hydrogen-bonded OH on Si"}, {"per_cm": 3656, "mostly": "O–H stretch of hydrogen-bonded OH on Si"}, {"per_cm": 3097, "loss": 5.9, "mostly": "antisymmetric C–H stretch of CH₃ on C"}, {"per_cm": 3062, "loss": 4.9, "mostly": "antisymmetric C–H stretch of CH₂ on two C"}, {"per_cm": 3020, "gain": 24, "mostly": "symmetric C–H stretch of CH₂ on two C"}, {"per_cm": 1495, "mostly": "antisymmetric deformation of CH₃ on C"}, {"per_cm": 1424, "gain": 4.4, "mostly": "scissor of CH₂ on C and Si"}, {"per_cm": 1396, "gain": 1.4, "mostly": "umbrella of CH₃ on C"}, {"per_cm": 1368, "gain": 1.3, "mostly": "wag of CH₂ on two C"}, {"per_cm": 1232, "gain": 8.9, "mostly": "wag of CH₂ on C and Si"}], "held_groups": "By PBEsol's forces in fields of ±0.1 V/Å, and with each bond as a local mode, the held bonds' stretches' summed normal intensity goes from 15 to 37 km/mol for 2 O–H."}, "run_times": ["r²SCAN+rVV10 relaxation in VASP, after a rough warm-up in PBEsol, 2 runs (111 to 113 atoms): 1,073 to 1,803 s each on 32 vCPUs (AMD EPYC).", "r²SCAN+rVV10 force constants and dipole derivatives by finite differences in VASP, after a rough warm-up in PBEsol, 19 runs (111 to 113 atoms): 899 to 5,647 s each on 32 vCPUs (AMD EPYC, Intel Xeon).", "rev-vdW-DF2 relaxation in VASP, after a rough warm-up in PBEsol, 2 runs (111 to 113 atoms): 1,201 to 1,759 s each on 16 vCPUs (AMD EPYC).", "rev-vdW-DF2 force constants and dipole derivatives by finite differences in VASP, after a rough warm-up in PBEsol, 15 runs (111 to 113 atoms): 813 to 6,009 s each on 16 vCPUs (AMD EPYC, Intel Xeon).", "PBEsol relaxation in VASP, after a rough warm-up in PBEsol, 2 runs (111 to 113 atoms): 630 to 1,333 s each on 16 vCPUs (AMD EPYC).", "PBEsol force constants and dipole derivatives by finite differences in VASP, after a rough warm-up in PBEsol, 15 runs (111 to 113 atoms): 389 to 3,387 s each on 16 vCPUs (AMD EPYC, Intel Xeon).", "PBEsol Born charges by perturbation theory in VASP, after a rough warm-up in PBEsol, 2 runs (111 to 113 atoms): 1,617 to 1,935 s each on 16 vCPUs (AMD EPYC).", "PBEsol forces in two fields along the normal in VASP, after a rough warm-up in PBEsol, 2 runs (111 to 113 atoms): 277 to 460 s each on 16 vCPUs (AMD EPYC, Intel Xeon)."]}